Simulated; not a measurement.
{"subject": "Segregation of O as an interstitial to the coincidence interface of Si-terminated CoSi2(111) with N-terminated wurtzite AlN(000-1)", "series": ["Guests as interstitials at the coincidence interface of Si-terminated CoSi2(111) with N-terminated wurtzite AlN(000-1), in which the guest changes", "O as an interstitial at the interfaces of CoSi2 (fluorite), in which the other material or the faces that meet changes"], "method": "Plane-wave PAW r²SCAN, at a cutoff of 540 eV, with no spin–orbit coupling, zero-point energy or entropy. The periodic cell has 212 sites and one guest for every 1.10 nm² of the interface, 11.3 Å from its images. Its size is fixed, and its second interface, whose atoms are held, is 12.4 Å away across the CoSi2. The learned potential PET-MAD proposed forms at the interface from 66 starts, and from more in a second search. r²SCAN relaxed 8 of those forms, mostly the likeliest to be lowest. The perfect crystal, in a cell of 96 sites, was searched likewise. Throughout, the perfect crystal included, the guest is an added atom. It may prefer another sort of site, which isn't compared here. A guest beside a vacancy wasn't tried, and a large one may lie lower there. Nor was it tried on the sites of the AlN or inside that, where it may lie lower. Relaxations ran to 0.015 eV/Å, looser than the program's default, on 4 k-points with a Gaussian smearing of 0.25 eV. Each energy is a single point on 25 k-points, at a smearing of 0.15 eV, with a search for lower electronic states, extrapolated to no smearing. In those the program solves a few k-points and interpolates to the rest, which isn't its default, and the search's trials take a coarser mesh. The other cells' meshes are about as dense. The other methods are such single points on r²SCAN's lowest structures, scaled to their own volume of CoSi2: PBEsol (510 eV, lengths × 0.9993) and RPBE (510 eV, lengths × 1.0144). Neighbours are an element's atoms up to 1.25 times as far as its nearest. A segregation energy is a form's energy less that of the guest's lowest form in the perfect crystal, so a negative one means that the interface binds it. Whether the guest would dissolve or precipitate isn't tested.", "known_errors": "In our tests on 6 cases at interfaces, twice the area moved the lowest segregation energy by 0.04 eV on average (8% of the mean size, and at most 0.11 eV), and the change in the work of separation by 0.07 eV on average (8% of the mean size, and at most 0.18 eV). Harder searches on other potentials found a form over 0.05 eV lower, in the bulk or at the interface, in none of 20 random cases, and on the faces in 4 of 20. None of those tests had a compound wire or SiO2. An added guest in a conducting compound has many forms. ", "lab_check": "Too few measurements could be compared to pass or fail our segregation energies at interfaces. Against the only one, a loosely measured enthalpy at Al's interface with Al₂O₃, r²SCAN bound the guest too weakly, by 57% of the measured size.", "clean_interface": {"method": "r²SCAN", "surface_cells_of_wire_and_partner": [9, 13], "angle_between_their_shortest_lattice_vectors_deg": 13.9, "wire_strain_percent": 0, "partner_principal_strains_percent": [0.7, 0.7], "wire_thickness_A": 12.4, "partner_thickness_A": 10.2, "wire_atoms_in_a_full_layer": 27, "wire_atoms_added_at_the_interface": 0, "wires_outer_layers": [{"atoms": 27, "spacing_from_the_partners_first_layer_A": 2.49}], "pairs_across_the_interface": {"Co-Al": {"shortest_A": 2.85, "within_2.96_A": {"pairs_per_nm2": 0.9, "mean_A": 2.85}}, "Co-N": {"shortest_A": 2.1, "within_2.36_A": {"pairs_per_nm2": 2.7, "mean_A": 2.16}}, "Si-Al": {"shortest_A": 2.71, "within_2.78_A": {"pairs_per_nm2": 5.4, "mean_A": 2.74}}, "Si-N": {"shortest_A": 1.81, "within_2.18_A": {"pairs_per_nm2": 9.1, "mean_A": 1.85}}}, "a_layer_of_the_wire": "It has 3 planes, over which its values are means. The outermost plane is 1.77 Å from the partner's first layer.", "work_of_separation_J_m2": 3.28, "work_of_adhesion_against_a_perfect_face_J_m2": 3.28, "work_of_parting_one_layer_within_the_wire_J_m2": 2.78, "found_by": "learned potentials' searches over translations and the number of the wire's formula units, with the lowest forms relaxed in r²SCAN. The orientation and termination were chosen, and the interface was kept sharp."}, "doubts": ["Some of these results are doubtful; see the notes after them."], "in_the_perfect_crystal": [{"form": "interstitial", "r²SCAN": {"nearest_site_of_the_clean_cell_A": 1.33, "guest_to_neighbours_A": {"Si": [1.65, 1.65], "Co": [1.98, 1.98]}, "guest_Voronoi_volume_A3": 10.4, "largest_move_of_the_host_A": 0.32, "guest_Bader_charge_e": -1.7}}], "at_the_interface": [{"form": "on a site of N, whose atom it has pushed into a hole, 0.9 Å from the plane, towards the AlN", "such_places_per_nm2": 0.91, "note": "The guest or the wire has displaced an atom of the other material, so the interface is no longer sharp.", "r²SCAN": {"site_without_the_guest": {"neighbours": "3 Al at a mean 1.85 Å and 1 Co at a mean 2.19 Å", "Voronoi_volume_A3": 10.6}, "guest_to_the_pushed_atom_A": 2.58, "guest_off_that_site_A": 0.46, "guest_to_neighbours_A": {"Al": [1.78, 1.8, 1.84]}, "guest_Voronoi_volume_A3": 11.0, "largest_move_of_the_host_but_for_the_pushed_atom_A": 0.6, "guest_Bader_charge_e": -1.76, "segregation_energy_eV": -2.53}}, {"form": "interstitial, 1.3 Å from the plane", "such_places_per_nm2": 0.91, "r²SCAN": {"nearest_site_of_the_clean_cell_A": 1.39, "guest_to_neighbours_A": {"Si": [1.78, 1.79, 1.89]}, "guest_Voronoi_volume_A3": 11.3, "largest_move_of_the_host_A": 1.03, "guest_Bader_charge_e": -1.75, "segregation_energy_eV": -2.17}}, {"form": "interstitial, 1.3 Å from the plane", "such_places_per_nm2": 0.91, "r²SCAN": {"nearest_site_of_the_clean_cell_A": 1.45, "guest_to_neighbours_A": {"Si": [1.7, 1.71], "Co": [1.93]}, "guest_Voronoi_volume_A3": 10.7, "largest_move_of_the_host_A": 0.37, "guest_Bader_charge_e": -1.66, "segregation_energy_eV": -2.16}}, {"form": "interstitial, 1.2 Å from the plane", "such_places_per_nm2": 0.91, "r²SCAN": {"nearest_site_of_the_clean_cell_A": 1.25, "guest_to_neighbours_A": {"Si": [1.71, 1.74], "Co": [2.04]}, "guest_Voronoi_volume_A3": 11.0, "largest_move_of_the_host_A": 0.66, "guest_Bader_charge_e": -1.65, "segregation_energy_eV": -2.1}}, {"form": "interstitial, 1.3 Å from the plane", "such_places_per_nm2": 0.91, "r²SCAN": {"nearest_site_of_the_clean_cell_A": 1.31, "guest_to_neighbours_A": {"Si": [1.68, 1.7], "Co": [1.93]}, "guest_Voronoi_volume_A3": 11.0, "largest_move_of_the_host_A": 0.75, "guest_Bader_charge_e": -1.66, "segregation_energy_eV": -1.77}}, {"form": "interstitial, 1.0 Å from the plane", "such_places_per_nm2": 0.91, "r²SCAN": {"nearest_site_of_the_clean_cell_A": 1.45, "guest_to_neighbours_A": {"Si": [1.7, 1.74, 1.83]}, "guest_Voronoi_volume_A3": 10.6, "largest_move_of_the_host_A": 1.08, "guest_Bader_charge_e": -1.8, "segregation_energy_eV": -1.63}}, {"form": "interstitial, 2.5 Å from the plane", "such_places_per_nm2": 0.91, "r²SCAN": {"nearest_site_of_the_clean_cell_A": 1.28, "guest_to_neighbours_A": {"Si": [1.72, 1.75], "Co": [1.93]}, "guest_Voronoi_volume_A3": 11.8, "largest_move_of_the_host_A": 0.53, "guest_Bader_charge_e": -1.6, "segregation_energy_eV": -1.29}}], "lowest_form": {"segregation_energy_eV": {"r²SCAN": -2.17, "RPBE": -1.96}, "agreement": "The methods agree on the sign. In r²SCAN and RPBE the interface binds the guest. They span 0.21 eV, or 10% of the largest."}, "structure": {"about": "The lowest form at the interface, relaxed in r²SCAN, in Å, from the guest outwards. The interface is normal to z.", "cell": [[11.276, 0.0, 0.0], [-5.638, 9.765, 0.0], [-1.147, 0.171, 22.609]], "atoms": "O 0.00 0.00 0.00; Si 0.33 1.67 0.53; Si -1.11 -1.37 0.30; Si -1.15 0.77 -1.30; Co 2.35 -0.75 0.34; N -0.21 1.61 2.25; N -1.17 -1.40 2.11; Al 0.15 -0.17 2.79; N 1.85 -0.67 2.30; Co -2.92 -0.47 -0.77; Si 1.64 -2.43 -1.00; Co -1.18 2.85 -0.57; Si 1.27 -0.36 -2.89; Co 2.58 2.02 0.30; Si 3.03 0.52 -1.30; Co -0.45 -3.27 -0.69; Si -3.12 1.32 0.47; Co -0.57 0.68 -3.46; Si 1.32 3.40 -0.99; Si -2.46 -0.48 -2.96; Si -2.52 -2.60 -1.38; Si -0.58 2.83 -2.72; Al -2.92 -0.88 2.67; N -3.25 0.92 2.24; Al -1.96 2.12 2.86; Al 1.01 2.94 2.81; Al -0.75 -3.21 2.63; Al 3.07 0.65 2.82; N 2.68 2.40 2.29; Al 2.20 -2.40 2.80; Co 1.25 -2.53 -3.28; Si 3.65 -2.51 0.52; N 1.01 -3.79 2.15; Si 1.15 -4.37 0.39; Si -0.59 -1.48 -4.32; N 0.09 -0.16 4.67; Si -2.88 3.65 0.60; Si -0.67 -3.66 -2.87; Si -0.16 4.70 0.34; Si 4.61 0.82 0.59; Co 3.13 0.73 -3.50; Si 1.27 1.82 -4.28; Si -4.42 -1.94 0.17; Co 4.82 -0.98 -0.69; Si 3.17 2.80 -2.65; Si -2.22 -4.48 0.26; Si -4.87 0.67 -0.98; N 0.36 4.65 2.13; Co -2.48 -2.58 -3.66; Si -2.51 1.81 -4.15; N -2.55 3.83 2.38; N -4.30 -2.07 2.04; Co 1.31 3.93 -3.23; N -2.13 -4.43 2.07; N 3.96 -2.82 2.26; N 4.87 0.24 2.29; Co -4.35 0.71 -3.20; Si 3.11 -1.47 -4.27; Al -0.31 1.61 5.27; N -2.94 -0.91 4.58; Si 3.13 -3.66 -2.70; Al -1.21 -1.44 5.19; N -2.04 2.10 4.72; Co -2.54 3.88 -3.06; Al 1.84 -0.66 5.23; Co 3.40 -4.39 -0.57; N 0.96 2.90 4.69; N -0.76 -3.17 4.56; N 3.13 0.62 4.71; Co -5.05 2.70 0.27; N 2.24 -2.43 4.69; Si 4.97 -0.35 -2.84; Si -4.45 2.85 -2.29; Si -0.61 0.72 -5.76; Al -5.04 1.42 2.83; Al 5.28 -1.55 2.75; Si 5.18 -3.15 -1.24; Si -4.41 -1.44 -4.24; Al -3.35 0.83 5.26; Si 1.26 -2.55 -5.69; Al 2.71 2.38 5.25; Si 1.27 -4.78 -4.08; Al 0.95 -3.66 5.28; Co 4.97 -2.51 -3.41; Si 3.14 0.73 -5.76; N -5.51 3.09 2.29; Al -4.28 4.29 2.93; Co -0.57 -1.43 -6.59; Si -2.48 -4.81 -4.21; Si -2.47 -2.53 -5.89; Co 1.27 1.81 -6.57; Al 4.33 -4.60 2.84; Al -2.50 3.85 5.31; Si 1.26 3.95 -5.67; Al 0.52 4.64 5.25; Al -4.24 -2.15 5.20; N -5.07 1.35 4.72; Al -2.08 -4.41 5.19; Co -2.50 1.83 -6.42; Si -4.37 0.73 -5.64; Al 4.88 0.12 5.26; Al 3.99 -2.88 5.26; N 5.30 -1.63 4.64; Si -2.52 3.95 -5.54; N -0.34 1.59 7.13; N -1.20 -1.44 7.08; N 1.85 -0.65 7.11; Co 3.11 -1.45 -6.56; Si 1.27 -0.34 -7.31; Si -6.28 4.11 -0.99; Al 0.10 -0.18 7.63; Si -6.20 1.80 -4.17; Si -2.50 -0.33 -7.27; N -4.25 4.35 4.78; Si -0.63 2.91 -7.24; N 4.41 -4.63 4.71; N -3.36 0.82 7.15; Co -4.39 -1.42 -6.48; N 2.70 2.37 7.14; Si 5.00 -2.52 -5.73; Si 4.99 -4.76 -4.11; Co 1.27 -4.73 -6.38; Co -6.28 3.89 -3.26; N 0.97 -3.67 7.16; Si -0.60 -3.65 -7.24; Co 7.14 -4.09 -0.78; Al -2.07 2.07 7.74; Al -5.55 3.09 5.30; Al 0.96 2.84 7.71; Al -2.91 -0.93 7.71; Al 3.13 0.61 7.71; Si 6.93 -3.60 -2.94; Al -0.76 -3.17 7.72; Co -2.48 -4.75 -6.46; Al 2.26 -2.39 7.72; Si 3.17 2.88 -7.27; N 0.53 4.61 7.15; N -2.51 3.84 7.19; Al -7.25 3.57 2.72; N -4.23 -2.17 7.11; N -2.06 -4.41 7.11; N 4.88 0.10 7.16; Si 3.13 -3.65 -7.22; N 4.00 -2.90 7.15; Al 7.39 -3.88 2.61; Si 5.02 -0.36 -7.27; Si -4.37 2.90 -7.23; Si -0.61 -1.40 -8.84; Si 1.28 1.82 -8.81; Co -6.23 1.80 -6.45; Si -2.49 1.86 -8.69; Si -6.25 3.94 -5.63; N -7.26 3.62 4.65; Co 5.00 -4.73 -6.38; Al -5.10 1.34 7.77; Si 3.12 -1.44 -8.82; N 0.10 -0.19 9.47; Al 5.32 -1.65 7.72; N 7.45 -3.90 4.55; N -5.54 3.09 7.19; Si -4.36 -1.41 -8.74; Al -4.24 4.34 7.78; Si 1.23 -4.71 -8.66; Co -2.49 -0.26 -9.63; Co -0.62 2.93 -9.58; N 0.91 2.80 9.60; Al 4.42 -4.66 7.73; N -2.09 2.03 9.63; N -2.87 -0.97 9.60; Co 1.26 -0.35 -10.03; N 3.12 0.62 9.61; N -0.72 -3.18 9.62; N 2.28 -2.36 9.62; Si -0.64 0.79 -10.15; Si -2.49 -4.72 -8.70; Co -0.63 -3.62 -9.58; Al -0.35 1.49 10.19; Al -1.11 -1.41 10.20; Al 1.78 -0.61 10.19; Si 1.25 -2.57 -10.13; Co 3.21 2.86 -9.64; Si 6.89 -3.63 -7.17; Si -2.52 -2.51 -10.03; Si 3.18 0.74 -10.15; Co 3.07 -3.65 -9.57; Si -6.23 1.81 -8.69; Al -3.38 0.74 10.29; Co 5.04 -0.34 -9.61; Al 2.64 2.38 10.28; Si 1.28 4.01 -10.04; Co -4.38 2.91 -9.60; Al 1.04 -3.65 10.28; N -5.10 1.32 9.67; Si -4.39 0.77 -10.07; Si 5.00 -4.68 -8.67; N -3.79 -3.96 9.60; Si -2.51 3.97 -10.05; N 5.34 -1.66 9.61; Al 0.52 4.58 10.17; Al -2.45 3.79 10.26; Al -4.21 -2.20 10.17; Al -7.27 3.60 7.76; Al 4.02 -2.90 10.18; Al 4.81 0.06 10.26; Al -2.05 -4.38 10.26; N -4.22 4.34 9.68; Al 7.49 -3.92 7.71; Si 5.02 -2.55 -10.03; N 4.41 -4.66 9.62; Al -5.53 3.08 10.39; Co 6.90 -3.61 -9.43; Si -6.23 3.99 -10.07; N -7.27 3.59 9.67"}, "notes_on_the_results": {"doubts": ["A form at the interface that relaxed about 0.5 eV lower isn't counted, since in it the materials mixed.", "In r²SCAN, at the interface, the final single point has forces of up to 0.26 eV/Å, so the form may lie somewhat lower.", "In PBEsol, at the interface, there's no value. Another form or spin state lies over 0.05 eV below r²SCAN's lowest there, in that method."]}, "run_times": ["relaxations with the learned potential PET-MAD, which propose the guest's sites, 2 runs (96 to 212 atoms): 169 to 1,207 s each on 16 vCPUs (AMD EPYC, Intel Xeon).", "r²SCAN relaxation, 20 runs (96 to 213 atoms): 111 to 825 s each on 8 vCPUs (AMD EPYC).", "r²SCAN single point, with a search for lower electronic states, in the DFT code, 2 runs (96 to 97 atoms): 536 to 578 s each on 8 vCPUs (AMD EPYC).", "PBEsol stresses of the perfect crystal, for its lattice, in the DFT code (3 atoms): 6 s on 16 vCPUs (AMD EPYC).", "PBEsol single point, with a search for lower electronic states, in the DFT code, 2 runs (96 to 97 atoms): 272 to 289 s each on 8 vCPUs (AMD EPYC).", "RPBE stresses of the perfect crystal, for its lattice, in the DFT code (3 atoms): 6 s on 16 vCPUs (AMD EPYC).", "RPBE single point, with a search for lower electronic states, in the DFT code, 2 runs (96 to 97 atoms): 237 to 294 s each on 8 vCPUs (AMD EPYC).", "r²SCAN single point, with a search for lower electronic states, in the DFT code (212 atoms): 3,516 s on 16 vCPUs (Intel Xeon).", "r²SCAN single point, with a search for lower electronic states, in the DFT code, 4 runs (213 atoms): 77 to 126 s each on one H100.", "r²SCAN single point, with a search for lower electronic states, in the DFT code, in which at least one calculation stopped for want of memory, 6 runs (213 atoms): 1,225 to 3,785 s each on 16 vCPUs (AMD EPYC, Intel Xeon).", "r²SCAN single point, with a search for lower electronic states, in the DFT code, 3 runs (213 atoms): 831 to 11,143 s each on 32 vCPUs (AMD EPYC, Intel Xeon).", "PBEsol single point, with a search for lower electronic states, in the DFT code (213 atoms): 372 s on 32 vCPUs (Intel Xeon).", "PBEsol single point, with a search for lower electronic states, in the DFT code (212 atoms): 730 s on 16 vCPUs (Intel Xeon).", "RPBE single point, with a search for lower electronic states, in the DFT code (213 atoms): 873 s on 32 vCPUs (Intel Xeon).", "RPBE single point, with a search for lower electronic states, in the DFT code (212 atoms): 467 s on 16 vCPUs (AMD EPYC)."]}